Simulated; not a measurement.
{"formula": "SrCrU2N5", "space_group": "Immm", "property": "refractive index and optical absorption", "method": {"name": "r²SCAN by independent particles, moved to HSE06's gap, without excitons, local fields, phonons or spin–orbit coupling", "program": "dft", "known_error": "In our test on PbTe, whose gap spin–orbit coupling nearly closes, this method falsely made it a solar cell of 28% efficiency."}, "notes": ["Spin–orbit coupling, which is left out, splits a partly filled f shell, and may change the gap and this spectrum markedly.", "HSE06 can open a false gap in a magnetic chalcogenide, pnictide or intermetallic compound of V, Cr, Fe, Co or Ni that is really a metal, or make a real gap far too wide: in one of our tests three times the measured one.", "The onsets share the error of HSE06's gap. We have no test on such magnets, and in our tests on four magnetic dioxides of actinides HSE06 missed the measured gap by 0.3 eV on average.", "The remaining notes are on the crystal's structure and ground state.", "A partly filled 5f shell has several states in r²SCAN, and a calculation can end in one that is up to 0.1 eV per atom above the lowest, with another gap and another ranking of the magnetic orders. In our tests against measurement, r²SCAN bound U₂N₃ too strongly, by 0.12 to 0.15 eV per atom, though it had UN's formation energy right.", "The ground state's moments on uranium are the spins alone, without the orbital moments that spin–orbit coupling brings. The real moments on uranium, and their order, may be quite different, or they may vanish.", "r²SCAN puts the filled 5f levels of uranium too high and the empty ones too low, so the real gap may be much wider than r²SCAN's.", "With spin–orbit coupling a gap in r²SCAN is usually too narrow, so it needn't be nearer the real one than the gap without.", "r²SCAN can choose the wrong magnetic order, or give one to a crystal that really has none."], "caution": "Some of these results are doubtful; see the notes after them.", "values": {"refractive_index_at_long_wavelengths": 3.4, "electronic_permittivity": 11.5, "refractive_index_at_589_nm": 3.82, "refractive_index_at_589_nm_by_polarisation": {"along a": 4.38, "along b": 3.56, "along c": 3.6}, "birefringence_at_long_wavelengths": 0.469, "birefringence_at_589_nm": 0.808, "abbe_number": null, "onset_of_direct_absorption_at_1_per_μm_eV": 1.69, "onset_above_band_gap_eV": 0.26, "onset_of_direct_absorption_at_10_per_μm_eV": 1.72, "direct_absorption_at_589_nm_per_μm": 30, "efficiency_of_an_ideal_solar_cell_0.5_μm_thick_by_direct_absorption_percent": 23.6}, "structure": {"cell": {"a": 3.817, "b": 5.757, "c": 10.999}, "sites": [["Sr", "2a", 0, 0, 0], ["Cr", "2c", 0.5, 0.5, 0], ["U", "4j", 0.5, 0, 0.296], ["N", "2d", 0.5, 0, 0.5], ["N", "8l", 0, 0.2347, 0.3516]], "relaxed_in": "r²SCAN", "starting_structure": "a calculated one, made by putting other elements into a structure from the Materials Project or the Crystallography Open Database and relaxing it with the learned potential PET-OMat"}, "ground_state": {"method": "r²SCAN", "program": "dft", "energy_above_hull_meV_per_atom": 28, "magnetic_order": "antiferromagnetic"}, "notes_on_the_results": {"notes": ["Spin–orbit coupling takes much of r²SCAN's gap, so this spectrum, which lacks it, may be far from the real one.", "Every transition is moved up by 1.49 eV, which makes the least direct gap 1.69 eV, as in HSE06. The band gap in HSE06 is 1.43 eV, and without phonons nothing is absorbed between the two.", "The transition across r²SCAN's least direct gap is weak: its Kane energy 2|p|²/m is 0.01 eV, as a mean over polarisations (0.04 along a, 0.00 along b and 0.00 along c). No transition at that point up to 3.0 eV higher has a mean Kane energy of 1 eV. But absorption is strong just above that gap, so the transition across the least direct gap doesn't describe the edge.", "Up to 9 eV, the mean ε₂, smoothed by 0.1 eV, has peaks of 10 at 2.1 eV, 7.9 at 2.9 eV and 11 at 4.4 eV.", "Light of 589 nm lies above the direct gap, so the index there is the real part of a complex one, which we haven't tested and which can change fast with the wavelength. The mean index doesn't rise from 656 nm to 486, where it is 4.31 and 3.17, so it has no Abbe number.", "Sunlight (AM1.5G) offers 31.7 mA/cm² above the band gap of 1.43 eV, of which a film 500 nm thick on a mirror, with no reflection at its front, absorbs 22.8 by direct transitions. With only the radiative loss of a perfect absorber with that gap, a film's efficiency would be 23.6%. That is as uncertain as the absorption near the edge.", "The shift exceeds the gap that it corrects, so the strength of the absorption near the edge is uncertain. Where that absorption is strong, the index is uncertain too, even at long wavelengths. In a magnet one shift for all transitions is crude, and those within an ion's own shell, which colour many such crystals, are missing. Its magnetic order, with its orbitals, has less symmetry than the given structure, and so adds to any difference between polarisations. Domains, or warmth, would average that part out. With uranium, spin–orbit coupling could lower the edge by anything from almost nothing to about 1.2 eV, and no value from this spectrum is corrected for that. If p, d or f levels of uranium form a band edge, spin–orbit coupling mixes them, which can brighten a weak or forbidden transition, though not one that parity forbids. r²SCAN misplaces the f levels of uranium, so the transitions from or to them are unreliable.", "The order of its spins splits polarisations that the given structure makes alike, so the spread of the onsets is unsure, and the birefringence may owe something to that order.", "The remaining notes are on the crystal's structure and ground state.", "In its magnetic order, a distortion shifts atoms by up to 0.03 Å, which is averaged out in the structure that is given."]}, "run_times": {"this_property": ["HSE06 single point with band energies, 3 runs (18 atoms, 36 k-points, spin-polarised): from 6.3 min to 15 min (both of those: bands at 7 k-points) on 16 vCPUs (Intel Xeon), summing to 29 min.", "PBEsol+U single point, 2 runs (18 atoms, 18 k-points, spin-polarised): 24 to 64 s each on 4 vCPUs (Intel Xeon).", "PBEsol+U search for the lowest filling of the orbitals (18 atoms, 18 k-points, spin-polarised, light settings): 5.2 min on 4 vCPUs (Intel Xeon).", "r²SCAN single point with independent-particle optics, 2 runs (18 atoms, 512 k-points, spin-polarised): 2.0 min (1 k-point for the optics, 90 empty bands) and 25 min (121 empty bands, k·p interpolation between the k-points) on 16 vCPUs.", "Together these used 15 vCPU-hours."]}}